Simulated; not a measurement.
{"formula": "Li2MnSn3O8", "space_group": "R-3m", "property": "altermagnetism and spin splitting", "method": {"name": "r²SCAN+U (U = 1.7 eV on Mn)", "program": "dft", "known_error": "Its classing of a given order agreed with a second analysis for all 137 antiferromagnets in our tests, so it is as sure as the calculated order and structure."}, "notes": ["The values leave out spin–orbit coupling.", "The remaining notes are on the crystal's structure and ground state.", "In our tests on oxides of divalent Mn or Ni, the gap in r²SCAN with a U was mostly too narrow, by up to 1.8 eV.", "r²SCAN+U can choose the wrong magnetic order, or give one to a crystal that really has none."], "values": {"is_altermagnet": false, "largest_spin_moment_within_a_sphere_μB": 4.27}, "structure": {"cell": {"a": 6.242, "c": 15.41}, "sites": [["Li", "6c", 0, 0, 0.3853], ["Mn", "3a", 0, 0, 0], ["Sn", "9d", 0.5, 0, 0.5], ["O", "6c", 0, 0, 0.24], ["O", "18h", 0.1533, 0.8467, 0.0935]], "relaxed_in": "r²SCAN+U (U = 1.7 eV on Mn)", "starting_structure": "a calculated one, made by putting other elements into a structure from the Materials Project or the Crystallography Open Database and relaxing it with the learned potential PET-OMat"}, "ground_state": {"method": "r²SCAN+U", "program": "dft", "energy_above_hull_meV_per_atom": 28, "magnetic_order": "antiferromagnetic"}, "notes_on_the_results": {"notes": ["In the calculated order, spins are parallel out to 6.24 Å, and opposed in all of the Mn–Mn pairs at 6.27 Å and in all at 8.85 Å. The real crystal's pattern can be another.", "It isn't an altermagnet, since a translation takes one spin's atoms to the other's, which makes the two spins' bands the same at every k-point. None of the orders that were searched is one."]}}